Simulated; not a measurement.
{"formula": "W2MoTe4Se2", "space_group": "P3m1", "property": "phonon spectrum", "method": {"name": "harmonic phonons by finite displacements in r²SCAN+rVV10", "program": "Our DFT code for the forces and phonopy 4.13 for the interpolation, with our own scripts for the force constants and sums", "known_error": "In our tests of r²SCAN, 11 of 136 crystals with a measured structure had an imaginary mode, and in 7 crystals whose lowest mode was at 20i to 73i cm⁻¹, VASP's lay within 9 cm⁻¹ of it."}, "notes": ["The force constants are from frozen waves at 4 distinct wavevectors, on a superlattice that is at least 6 Å across. The softest waves were calculated again with more k-points.", "The band gap in r²SCAN+rVV10 is too small for Born charges, so the LO–TO splitting is left out near Γ, and the top of each band of modes may be too low. So may the highest frequency, and any gap between the bands may be too wide or not be real.", "The zone's boundary is listed only where a wave doubles the cell.", "The dispersion's lines are in the reciprocal axes of the conventional cell, and run from Γ up to the wave that doubles the primitive cell. A point with * is interpolated, which is least sure for the lowest branches, and can make a real mode imaginary. On a superlattice under 10 Å across, a low mode with * can be off by half or more, as one was in our test of HfVGe. Without the LO–TO splitting, its longitudinal modes may be too low at ζ = 0, and any interpolated point is less sure.", "A negative frequency is an imaginary one.", "The values leave out spin–orbit coupling.", "The remaining notes are on the crystal's structure and ground state.", "With spin–orbit coupling a gap in r²SCAN+rVV10 is usually too narrow, so it needn't be nearer the real one than the gap without."], "caution": "Some of these results are doubtful; see the notes after them.", "values": {"has_imaginary_modes": true, "most_imaginary_frequency_cm-1": -8, "most_imaginary_at": "A", "highest_frequency_cm-1": 337, "optical_frequencies_at_gamma_cm-1": [6, 6, 19, 19, 27, 33, 124, 124, 125, 125, 160, 160, 182, 183, 201, 201, 202, 202, 240, 249, 250, 268, 268, 337], "frequencies_at_zone_boundary_cm-1": {"A": [-8, -8, 12, 12, 15, 18, 18, 19, 35, 124, 124, 125, 125, 160, 160, 182, 183, 201, 201, 202, 202, 240, 250, 250, 268, 268, 337], "M": [76, 76, 78, 78, 100, 108, 111, 119, 142, 143, 160, 161, 165, 169, 180, 181, 187, 200, 200, 201, 212, 212, 221, 221, 257, 269, 269], "L": [76, 76, 78, 78, 100, 108, 110, 119, 142, 143, 160, 162, 164, 169, 180, 181, 187, 200, 200, 201, 212, 212, 221, 221, 257, 269, 269]}, "dispersion_cm-1": {"(ζ, 0, 0)": {"ζ = 0": [0, 0, 0, 6, 6, 19, 19, 27, 33, 124, 124, 125, 125, 160, 160, 182, 183, 201, 201, 202, 202, 240, 249, 250, 268, 268, 337], "ζ = 1/4*": [53, 55, 66, 68, 69, 70, 73, 74, 109, 133, 134, 152, 154, 164, 167, 168, 178, 201, 201, 213, 214, 217, 234, 235, 263, 274, 306], "ζ = 1/2": [76, 76, 78, 78, 100, 108, 111, 119, 142, 143, 160, 161, 165, 169, 180, 181, 187, 200, 200, 201, 212, 212, 221, 221, 257, 269, 269]}, "(ζ, ζ, 0)": {"ζ = 0": [0, 0, 0, 6, 6, 19, 19, 27, 33, 124, 124, 125, 125, 160, 160, 182, 183, 201, 201, 202, 202, 240, 249, 250, 268, 268, 337], "ζ = 1/3*": [75, 75, 106, 107, 111, 111, 124, 150, 153, 155, 156, 161, 163, 165, 166, 180, 181, 184, 201, 201, 215, 216, 216, 217, 250, 259, 271], "ζ = 1/2": [76, 76, 78, 78, 100, 108, 111, 119, 142, 143, 160, 161, 165, 169, 180, 181, 187, 200, 200, 201, 212, 212, 221, 221, 257, 269, 269]}, "(0, 0, ζ)": {"ζ = 0": [0, 0, 0, 6, 6, 19, 19, 27, 33, 124, 124, 125, 125, 160, 160, 182, 183, 201, 201, 202, 202, 240, 249, 250, 268, 268, 337], "ζ = 1/4*": [-7, -7, 8, 10, 10, 19, 19, 24, 34, 124, 124, 125, 125, 160, 160, 182, 183, 201, 201, 202, 202, 240, 249, 250, 268, 268, 337], "ζ = 1/2": [-8, -8, 12, 12, 15, 18, 18, 19, 35, 124, 124, 125, 125, 160, 160, 182, 183, 201, 201, 202, 202, 240, 250, 250, 268, 268, 337]}}, "density_of_states": {"bin_width_cm-1": 20, "percent_of_modes": [0, 2, 4, 11, 7, 6, 5, 10, 15, 8, 15, 6, 3, 7, 1, 1, 0], "percent_imaginary": "<0.1"}, "mean_frequency_cm-1": null, "zero_point_energy_meV_per_atom": null, "vibrational_entropy_J_per_K_mol_atoms": null, "isochoric_heat_capacity_J_per_K_mol_atoms": null}, "structure": {"cell": {"a": 3.457, "c": 21.425}, "sites": [["W", "1a", 0, 0, 0], ["W", "1b", "1/3", "2/3", 0.3355], ["Mo", "1a", 0, 0, 0.6521], ["Te", "1a", 0, 0, 0.2499], ["Te", "1a", 0, 0, 0.421], ["Te", "1b", "1/3", "2/3", 0.0855], ["Te", "1b", "1/3", "2/3", 0.9145], ["Se", "1b", "1/3", "2/3", 0.5769], ["Se", "1b", "1/3", "2/3", 0.7272]], "relaxed_in": "r²SCAN+rVV10", "starting_structure": "a calculated one from the Alexandria database"}, "ground_state": {"method": "r²SCAN+rVV10", "program": "our DFT code", "energy_above_hull_meV_per_atom": 75, "magnetic_order": "none"}, "notes_on_the_results": {"notes": ["With so small a gap the electrons are smeared by 0.15 eV, as a metal's are, which can put some of them across it.", "There are imaginary modes at 1 of the 4 wavevectors that were calculated. The lowest calculated mode is 8i cm⁻¹ at A. It has 39% of its kinetic energy on Te, 28% on W, 21% on Se and 13% on Mo, and moves the atoms mostly perpendicular to c. So the crystal would probably distort at 0 K, unless zero-point motion prevents it. Heat can make such a structure stable, which harmonic phonons can't show.", "The sums over the modes don't count as values, since they need every mode to be real. With every imaginary mode taken as a real one of the same size, the sums over the zone give a mean frequency of 162 cm⁻¹, a zero-point energy of 30.1 meV per atom, and at 298 K an entropy of 34.6 and a heat capacity of 23.5 J/(K·mol of atoms).", "The remaining notes are on the crystal's structure and ground state.", "Another structure of this formula, one from the Materials Project in space group P3m1 too but with its atoms arranged differently, lies 23 meV per atom below the crystal.", "In r²SCAN+rVV10, a gap as narrow as this crystal's is often half the real one, or less.", "Spin–orbit coupling takes the ground state's density of states at the Fermi level from 0.00 to 0.02 per eV per atom."]}, "run_times": {"this_property": ["Our DFT code, r²SCAN+rVV10 single point (9 atoms, 384 k-points): 66 s on 4 vCPUs (Intel Xeon).", "Our DFT code, r²SCAN+rVV10 single point, 73 runs: from 25 s (9 atoms, 384 k-points) to 5.2 min (18 atoms, 576 k-points) on 16 vCPUs (Intel Xeon), summing to 2.2 h.", "phonopy, phonon spectrum and thermal properties from given force constants (9 atoms): 2 s on 4 vCPUs (AMD EPYC).", "phonopy, phonon density of states from given force constants (9 atoms): 2 s on 4 vCPUs (AMD EPYC).", "phonopy, phonon dispersion from given force constants (9 atoms): 2 s on 4 vCPUs (AMD EPYC).", "Together these used 35 vCPU-hours."]}}